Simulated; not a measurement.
{"formula": "SrMo(BO3)2", "space_group": "R-3", "property": "magnetic ordering temperature, exchange couplings and magnons", "method": {"name": "r²SCAN+U (U = 2.7 eV on Mo) fit to collinear orders' energies, with a classical Monte Carlo", "program": "The DFT code and UppASD 6.0.2", "known_error": "On oxides and fluorides with a U it was mostly too low, and came within a quarter of the measured ordering temperature for 7 of 9 in our first test but only 1 of 11 in a second, where it gave 0.1 to 2 times the measured one, and it was far too high for a ferromagnetic iodide."}, "notes": ["These values belong to the calculated collinear order, which may well not be the real one, and another order would have others.", "The couplings are from the energies of collinear orders, with the relaxed crystal held. 18 runs were made, in cells of up to 40 atoms. The k-meshes have 24 to 49 points.", "The Curie–Weiss temperature is much rougher than an ordering temperature, and can have the wrong sign where couplings compete.", "A coupling's neighbours are the number of such pairs that an atom of its first site has, on average.", "With the same couplings, quantum spins S would have mean-field and Curie–Weiss temperatures (S + 1)/S times as large as these classical ones.", "With a U the couplings and magnons may still be too strong. Classical spins order too low, which can hide that in the temperature.", "The remaining notes are on the crystal's structure and ground state.", "The gap in r²SCAN+U may be too narrow, but a U on Mo or W can also open a gap in a crystal that is really a metal.", "r²SCAN+U can choose the wrong magnetic order, or give one to a crystal that really has none."], "caution": "The crystal's structure or ground state is in some doubt; see the notes after the results.", "values": {"curie_temperature_K": 17, "mean_field_temperature_K": 26, "curie_weiss_temperature_K": 26, "model_keeps_the_order": true, "magnon_bandwidth_meV": 10.0, "spin_wave_stiffness_meV_Å2": 21, "exchange_stiffness_pJ_per_m": 0.14, "mean_spins_with_what_they_induce_μB": {"Mo": 2.0}, "chief_couplings": [{"pair": "Mo–Mo", "distance_Å": 4.94, "neighbours": 6, "J_meV": 1.07}, {"pair": "Mo–Mo", "distance_Å": 6.26, "neighbours": 6, "J_meV": 0.07}, {"pair": "Mo–Mo", "distance_Å": 7.98, "neighbours": 6, "J_meV": -0.01}]}, "structure": {"cell": {"a": 4.938, "c": 16.734}, "sites": [["Sr", "3a", 0, 0, 0], ["Mo", "3b", 0, 0, 0.5], ["B", "6c", 0, 0, 0.2363], ["O", "18f", 0.034, 0.4151, 0.9053]], "relaxed_in": "r²SCAN+U (U = 2.7 eV on Mo)", "starting_structure": "a calculated one from the Alexandria database"}, "ground_state": {"method": "r²SCAN+U", "program": "dft", "energy_above_hull_meV_per_atom": 39, "magnetic_order": "ferromagnetic", "kind_of_order_is_decided_in_this_method": false}, "notes_on_the_results": {"notes": ["They are fitted to E = −Σ J e·e over pairs of unit vectors, so a positive J favours parallel spins. There are 6 couplings, out to 9.4 Å, which take in those of longer bonds. Of the couplings, 3 are too small to tell from none, and taken as none. The fit misses the energies by 0.01 meV per spin, where those energies span 4.6 meV per spin.", "All of one atom's couplings add up to: Mo +6.77 meV.", "In the model this order is stable against every small turn, so no spiral, canting or other order lies lower.", "The magnons are from linear spin-wave theory without anisotropy. Their stiffness is the geometric mean of three principal values that run from 5.8 to 39 meV Å².", "The remaining notes are on the crystal's structure and ground state.", "The magnetic order is undecided, since the lowest states are too close to rank with confidence.", "The gap depends on the order: in r²SCAN+U and on the same k-points, another state, with opposed spins and no net moment, has a gap that is 0.10 eV wider."]}, "run_times": {"this_property": ["r²SCAN+U single point, 2 runs (20 atoms, 49 k-points, spin-polarised): 12 s each on 4 vCPUs (AMD EPYC).", "r²SCAN+U single point, 16 runs (spin-polarised): from 9 s (20 atoms, 40 k-points) to 26 s (40 atoms, 24 k-points) on 16 vCPUs (AMD EPYC), summing to 4.7 min.", "UppASD, classical Heisenberg Monte Carlo temperature scan with the model's ground state and spin waves (1 spin and 9 couplings per cell, supercells of some thousands of spins): 14 s on 16 vCPUs (Intel Xeon).", "Together these used 80 vCPU-minutes."]}}